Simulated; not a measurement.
{"property": "capture of carriers at a defect's level", "host": "monoclinic HfO₂", "formula": "HfO2", "space_group": "P2_1/c", "defect": "Zr on a site of Hf next to a vacancy of O", "symbol": "Zr_Hf–v_O", "level": "(-1/-2)", "lies_on": "site 1 of O's 2 kinds (4 Hf at a mean 2.20 Å in the crystal)", "series": ["Capture at the levels of Zr_Hf–v_O in monoclinic HfO₂", "Capture at the (-1/-2) level of Zr_Hf in monoclinic HfO₂, alone and with a neighbouring defect", "Capture at the (-1/-2) level of v_O in monoclinic HfO₂, alone and with a neighbouring defect"], "method": "Every value is calculated by DFT, and not measured, in our plane-wave PAW DFT code. Each is under its method's name: the screened hybrid HSE06; DD-r²SCAN, which is r²SCAN with a share of 1/ε∞ = 0.22 of unscreened exact exchange; the middle-range hybrid HISS; or plain r²SCAN, whose gap is too narrow. The cell has 144 sites, on r²SCAN's lattice, with one mean-value k-point and smooth cutoffs centred on 510 eV (HSE06 and HISS) and 540 eV (DD-r²SCAN and r²SCAN). Each charge's start came from a search of many sites, shapes and spins in r²SCAN and HSE06, on an earlier build. HSE06 relaxed those starts. To find two states that a downhill path joins, one charge's structure is then given the other charge and relaxed. Each method relaxed both states at those spins, and followed each along the line through the minima, with closed shells kept unpolarised. Lower electronic states were searched for at both minima's structures, and not at the other points. The points take a looser SCF tolerance than the default, which moved a test's energy by under 0.2 meV. Where the carrier leaves its orbital on the defect, the difference of the two curves is extended as a straight line. Levels have Kumagai and Oba's correction (Phys. Rev. B 89, 195205), and count from that method's own band edges. The ions beyond the cell are added, as a second vibration that a point charge displaces, to the relaxation energies, Huang–Rhys factors, light, barriers and cross-sections. Cross-sections follow Alkauskas, Yan and Van de Walle (Phys. Rev. B 90, 075202), on each method's anharmonic curves. All take HSE06's electron–phonon coupling with the bands within 26 meV of the edge, uncorrected for the cell's charge, and a point charge's Sommerfeld factor at HSE06's harmonic mean mass. That analysis is by our own code. There is no spin–orbit coupling, dispersion term, vibrational entropy or narrowing of the gap by vibrations.", "lab_check": {"result": "This kind missed most of the marks that were set before it was compared with measurements. Only its levels passed. The figures are HSE06's, mostly for Si, Ge and GaN, and no gate oxide or silicon nitride was checked.", "levels": "Passed in HSE06 and DD-r²SCAN, and missed in the other two. 55 of 57 were found, and missed by 0.13 eV on average (10% of the gap), and by up to 0.67. DD-r²SCAN's missed by 0.13, HISS's by 0.18 and r²SCAN's by 0.28. Differences within a host missed by 0.14 eV, which is 90% of their mean size, though those over 0.2 eV had the right sign in 93% of pairs. The only three in oxides (Ga₂O₃ and ZnO) were all about 0.4 eV too shallow (34 to 71% of their depth). HSE06's gaps of GaN and AlN are 8% too narrow, and the other hybrids' 5 to 16% too wide. Oxides' gaps may be further off.", "relaxation_energies": "Missed. 20 were too large by 0.17 eV on average (53% of the measured mean), as an offset and not a factor, and the other hybrids' were larger still. In GaN about 0.07 eV of that comes from how the measured ones are defined. Changes within a host were good to 28%, and those over 0.1 eV had the right sign in 96% of pairs. Ten phonon energies were 37% too low, largely as they leave out the ions beyond the cell.", "light": "Missed. All 16 energies were too low, by 0.45 eV on average (17%; DD-r²SCAN's missed by 12% and HISS's by 11%) and by up to 1.3 in ZnO, though changes over 0.2 eV within a host all had the right sign. Ten widths in GaN were within 11% on average, but their order was unreliable.", "cross_sections": "Missed badly. 30 of 44 got a value. The 16 that release under three times their relaxation energy were off by a median factor of 10, and by up to 10⁵. The other 14 were off by a median factor of about 6,000, and by up to 10¹⁰ or more, nearly all too low, as were all 7 at attractive centres.", "barriers": "Missed. The cross-sections' own had a value for only 11, which missed by 0.02 eV on average, or as much as their size. Of the 16 classical barriers on the curves, 8 were under 0.1 eV, and the rest were 0.12 to 2.3 eV. So a high barrier or a small cross-section here doesn't show that the real capture is slow."}, "known_error": "A random sample, of 69 levels of 25 defects, was repeated in HSE06 in a cell about twice as large, at one k-point. In gaps over 2 eV the levels moved by 0.3% of the gap on average, the relaxation energies by 1.5% of their mean and the barriers by 5% of theirs. In narrower gaps those were 1.3%, 7% and 27%, the last mostly in a few cases. Cross-sections typically moved under twofold, but at worst by over 10⁵ (in Ge). By the later, fuller set of those repeats, about one in nine distances between the minima, and one in seven Huang–Rhys factors, moved by 10% or more. Searching 26 crossings in all coordinates changed their barriers by about 20% of their mean, and lowered 5 by over 0.1 eV. In a small cell, VASP's HSE06 repeated 172 sums of the two relaxation energies to 0.3% of their mean in the wider gaps, and to 0.5% in the narrower. In one more it ended in another electronic state, and was 55% higher. A barrier that rests on an extended curve is rough. Searching 61 defects again, with three times the random moves, found a lower state at 7 of their 183 stable charges (4%).", "definitions": "Q is the mass-weighted distance along the straight line from the higher charge's minimum (x = 0) to the lower's (x = 1). A charge's relaxation energy is its energy at the other's structure above its own minimum. Its phonon energy is from the cell's curvature along Q about that minimum, and its Huang–Rhys factor counts the phonons in its relaxation. A barrier on the curves is the least classical energy at which the two states meet, with the carrier at its band's edge. Tunnelling or a crossing off the line can make a real activation energy far lower, and a repulsive centre's field adds to it. Marcus's is (released − λ)²/4λ, for the mean relaxation energy λ, where the two are within twofold. A capture is inverted if it releases more than the final charge's relaxation energy. Light's energies are vertical ones, between the level and that band's edge. They're given where they lie in the gap and both charges keep the carrier on the defect, and don't show that it glows. A width is at half height, for a Gaussian. It takes one vibration along the line for all those in the cell, and so is narrower than they would give wherever soft and stiff ones both take part. A cross-section is for direct capture by many phonons alone, into one final structure, and is the coefficient over √(3kT/m), with the density-of-states mass. It leaves out capture through excited or hydrogen-like states, other vibrations, Auger capture and light, so a real one can be far larger. The carrier is taken to be in its band, though many oxides trap holes by themselves. A host's atom between the sites, with an empty site beside it, has sometimes just swung aside by about 1 Å, with its bonds whole. A small v is a vacancy.", "notes_with_values_in_HSE06_unless_they_name_another_method": ["In this host HSE06 traps a hole with no defect, about 0.11 eV from its band's edge. So a defect binds one only by as much as its level is deeper than that.", "Some of these results are doubtful; see the notes after them."], "band_gap_eV": {"HSE06": 5.72, "DD-r²SCAN": 6.58, "HISS": 6.58, "r²SCAN": 4.59}, "level_above_valence_band_eV": {"HSE06": 5.6, "DD-r²SCAN": 6.15, "HISS": 6.37, "r²SCAN": 4.73}, "distance_between_the_minima_u½Å": {"HSE06": 1.92, "DD-r²SCAN": 2.01, "HISS": 2.09, "r²SCAN": 1.65}, "longest_move_of_an_atom_Å": {"HSE06": 0.09, "DD-r²SCAN": 0.09, "HISS": 0.1, "r²SCAN": 0.07}, "part_of_each_relaxation_energy_from_ions_beyond_the_cell_eV": 0.28, "states": [{"charge": -1, "net_spin_μB": 1, "structure_in_HSE06": "One Zr lies on a 7-fold site of Hf, with 6 O at 2.11 to 2.27 Å. A 4-fold site of O is empty, 2.04 Å from the Zr.", "relaxation_energy_eV": {"HSE06": 0.69, "DD-r²SCAN": 0.73, "HISS": 0.76, "r²SCAN": 0.57}, "phonon_energy_meV": {"HSE06": 30, "DD-r²SCAN": 30, "HISS": 30, "r²SCAN": 29}, "Huang_Rhys_factor": {"HSE06": 17.0, "DD-r²SCAN": 18.0, "HISS": 20.0, "r²SCAN": 13.0}}, {"charge": -2, "net_spin_μB": 0, "structure_in_HSE06": "One Zr lies on a 7-fold site of Hf, with 6 O at 2.10 to 2.31 Å. A 4-fold site of O is empty, 1.97 Å from the Zr.", "relaxation_energy_eV": {"HSE06": 0.59, "DD-r²SCAN": 0.64, "HISS": 0.68, "r²SCAN": 0.45}, "phonon_energy_meV": {"HSE06": 29, "DD-r²SCAN": 29, "HISS": 29, "r²SCAN": 26}, "Huang_Rhys_factor": {"HSE06": 14.0, "DD-r²SCAN": 16.0, "HISS": 17.0, "r²SCAN": 10.0}}], "electron_capture": {"reaction": "Zr_Hf–v_O(-1) + e⁻ → Zr_Hf–v_O(-2)", "centre": "repulsive", "energy_released_eV": {"HSE06": 0.12, "DD-r²SCAN": 0.43, "HISS": 0.21, "r²SCAN": -0.15}, "barrier_on_the_curves_eV": {"DD-r²SCAN": 0.02, "HISS": 0.09}, "Marcus's_barrier_eV": {"HSE06": 0.11, "DD-r²SCAN": 0.02, "HISS": 0.09, "r²SCAN": 0.21}, "absorbed_light_that_frees_the_carrier_eV": {"HSE06": 0.81, "DD-r²SCAN": 1.16, "HISS": 0.97, "r²SCAN": 0.43}, "direct_multiphonon_cross_section_at_300_K_cm²": {"HSE06": 4.8e-18, "DD-r²SCAN": 1.6e-16, "HISS": 9.4e-18, "r²SCAN": 2.3e-20}, "its_range_among_the_hybrids_in_decades": 1.5, "in_HSE06": {"coupling_eV_per_u½Å": 0.051, "coupling_taken_at": "Zr_Hf–v_O(-2)", "Sommerfeld_factor_at_300_K": 0.009, "coefficient_at_300_K_cm³_per_s": 4.5e-11, "cross_section_cm²": {"150 K": 3.4e-19, "450 K": 1.9e-17}, "its_activation_energy_near_300_K_eV": 0.09}}, "hole_capture": {"reaction": "Zr_Hf–v_O(-2) + h⁺ → Zr_Hf–v_O(-1)", "centre": "attractive", "energy_released_eV": {"HSE06": 5.6, "DD-r²SCAN": 6.15, "HISS": 6.37, "r²SCAN": 4.73}, "barrier_on_the_curves_eV": {"HSE06": "over 2.5", "DD-r²SCAN": "over 2.5", "HISS": "over 2.5", "r²SCAN": "over 2.5"}, "Marcus's_barrier_eV": {"HSE06": "over 2.5", "DD-r²SCAN": "over 2.5", "HISS": "over 2.5", "r²SCAN": "over 2.5"}, "emitted_light_eV": {"HSE06": 4.91, "DD-r²SCAN": 5.42, "HISS": 5.61, "r²SCAN": 4.16}, "its_width_at_0_K_eV": {"HSE06": 0.45, "DD-r²SCAN": 0.46, "HISS": 0.47, "r²SCAN": 0.43}, "doubts_on_the_cross_section": "In HSE06 the capture releases over three times its relaxation energy, where one vibration gives far too little, and other routes usually take over. The coupling along the line is very weak, as it is where symmetry forbids it, so other vibrations, or a band just past the edge, may carry the capture. An attractive centre often captures much faster through its hydrogen-like states.", "direct_multiphonon_cross_section_at_300_K_cm²": {"HSE06": "under 1e-24", "DD-r²SCAN": "under 1e-24", "HISS": "under 1e-24", "r²SCAN": "under 1e-24"}, "in_HSE06": {"coupling_eV_per_u½Å": 0.0034, "coupling_taken_at": "Zr_Hf–v_O(-1)", "Sommerfeld_factor_at_300_K": 30.0}}, "agreement_between_methods": {"the_level_lies": {"in the gap's upper half": "HSE06, DD-r²SCAN and HISS", "outside the gap": "r²SCAN"}, "the_lower_barrier_on_the_curves_is": {"the electron's": "HSE06, DD-r²SCAN, HISS and r²SCAN"}, "the_electron's_capture_is": {"not inverted": "HSE06, DD-r²SCAN, HISS and r²SCAN"}, "the_hole's_capture_is": {"inverted": "HSE06, DD-r²SCAN, HISS and r²SCAN"}, "range_of_λ_among_the_hybrids_as_percent_of_its_mean": 12}, "atoms_in_HSE06": {"orbital_that_takes_the_carrier": "By Löwdin's projections at x = 0.5 and one k-point, which can make like atoms differ, it has 35% on Zr1 (mostly d), 19% on Hf1 (mostly d), 13% on Hf2 (mostly d) and 8% on Hf3 (mostly d), and 4% on the half of the atoms that is furthest from the defect.", "bonds_and_near_distances_that_change_most_Å_from_-1_to_-2": ["Hf2–Hf1 3.447 → 3.310", "Hf1–Zr1 3.266 → 3.140", "Hf2–Zr1 3.277 → 3.160", "Hf1–O11 2.184 → 2.256", "O5–Zr1 2.245 → 2.315", "O10–Hf2 2.186 → 2.250", "O3–Zr1 2.174 → 2.226", "O7–Hf4 2.257 → 2.208", "Hf1–O9 2.087 → 2.132"], "shortest_distances_between_a_vacancy's_neighbours_Å": ["Hf–Zr 3.27 → 3.14 (3.44 in the perfect crystal)", "Hf–Zr 3.28 → 3.16 (3.41 in the perfect crystal)", "Hf–Zr 3.36 → 3.31 (3.46 in the perfect crystal)", "Hf–Hf 3.45 → 3.31 (3.56 in the perfect crystal)", "Hf–Hf 3.43 → 3.41 (3.44 in the perfect crystal)", "Hf–Hf 3.97 → 3.89 (4.02 in the perfect crystal)"], "columns": "atom | place at x = 0, in Å from the defect's middle | move to x = 1, in Å | moments at x = 0 and 1, in μB | Bader charges likewise", "nearest_atoms": ["Zr1 | 0.74 -0.52 -0.46 | -0.03 0.05 0.05 | 0.42 0.00 | 1.80 1.73", "Hf1 | -1.33 1.96 -0.92 | 0.05 -0.05 0.05 | 0.14 0.00 | 2.41 2.25", "O1 | 2.06 0.90 -1.29 | 0.04 -0.02 -0.03 | 0.03 0.00 | -1.36 -1.35", "O2 | 1.54 0.03 1.42 | -0.01 -0.04 0.04 | 0.01 0.00 | -1.38 -1.37", "O3 | 2.56 -1.69 -0.21 | 0.01 0.01 0.00 | 0.01 0.00 | -1.35 -1.35", "Hf2 | 0.39 1.57 2.04 | -0.01 0.01 -0.06 | 0.09 0.00 | 2.49 2.33", "Hf3 | -1.82 -1.03 1.65 | 0.00 0.02 0.00 | 0.08 0.00 | 2.52 2.35", "O4 | -0.34 0.45 -2.15 | 0.00 0.00 -0.01 | 0.02 0.00 | -1.42 -1.42", "O5 | 0.14 -2.08 -1.95 | -0.01 -0.01 -0.01 | 0.01 0.00 | -1.41 -1.41", "O6 | -0.28 -2.19 0.69 | 0.00 -0.02 0.00 | 0.02 0.00 | -1.42 -1.42", "O7 | -0.29 3.04 0.69 | -0.01 0.08 0.01 | 0.02 0.00 | -1.43 -1.43", "O8 | -1.17 0.46 3.02 | -0.01 0.01 0.00 | 0.00 0.00 | -1.43 -1.43", "O9 | -2.57 3.49 -0.22 | 0.00 -0.01 0.01 | 0.00 0.00 | -1.36 -1.37", "O10 | 1.14 0.90 3.99 | 0.01 -0.01 0.00 | 0.00 0.00 | -1.36 -1.36", "O11 | -2.12 2.64 -2.84 | 0.01 0.00 0.00 | 0.00 0.00 | -1.36 -1.36", "Hf4 | 0.83 4.58 -0.52 | -0.01 -0.01 0.00 | 0.00 0.00 | 2.77 2.77"]}, "curves_in_HSE06": {"columns": "x | Q in u½Å | the cell's energy in eV above its own minimum, of Zr_Hf–v_O(-1) | of Zr_Hf–v_O(-2). Brackets mark a point that the curve leaves out, as one charge's electrons are changing their state there or before it, and a dash one that wasn't obtained.", "points": ["-3.63 | -6.96 | 3.436 | –", "-2.09 | -4.01 | 1.177 | –", "-1.27 | -2.44 | 0.568 | (1.060)", "-0.59 | -1.14 | 0.133 | (0.667)", "0.00 | 0.00 | 0.000 | 0.310", "0.25 | 0.48 | 0.025 | 0.184", "0.50 | 0.96 | 0.099 | 0.085", "0.75 | 1.44 | 0.226 | 0.022", "1.00 | 1.92 | 0.405 | 0.000", "1.64 | 3.14 | 1.108 | 0.154", "2.25 | 4.31 | 2.124 | 0.613", "2.86 | 5.48 | 3.497 | 1.410", "3.49 | 6.69 | 5.304 | 2.609"]}, "host_crystal": {"primitive_cell_Å": ["5.1136 0.0000 -0.0068", "0.0000 5.1816 0.0000", "-0.8647 0.0000 5.2237"], "supercell_matrix": [[-1, 2, -1], [1, 2, 1], [2, -1, -1]], "nearest_image_Å": 12.4, "means_over_directions_in_r²SCAN": {"optical_permittivity": 4.55, "static_permittivity": 17.6, "mean_longitudinal_optical_phonon_meV": 83}, "masses_of_one_band_and_valley_in_HSE06": {"electron": {"density_of_states": 1.6, "harmonic_mean": 1.3}, "hole": {"density_of_states": 3.1, "harmonic_mean": 2.7}}}, "notes_on_the_results": {"notes_with_values_in_HSE06_unless_they_name_another_method": ["In the search for starts Zr_Hf–v_O(-2) had another spin within 0.1 eV, so its spin is undecided.", "In r²SCAN the level lies outside the gap, so one of the two charges would give up its carrier to a band."]}, "run_times": ["HSE06 relaxation and search for lower electronic states in our DFT code, 2 runs (143 atoms): 31 to 34 s each on one H200.", "HSE06 relaxation and search for lower electronic states in our DFT code (143 atoms): 45 s on one H100.", "HSE06 in our DFT code: both charges' relaxations, the points of both curves, and the searches for lower electronic states (143 atoms): 260 s on one H200.", "HSE06 relaxation of the perfect supercell, and band edges in the primitive cell, in our DFT code (144 atoms): 19 s on one H200.", "HSE06 electron–phonon couplings with the band edges in our DFT code (143 atoms): 146 s on one H200.", "DD-r²SCAN in our DFT code: both charges' relaxations, the points of both curves, and the searches for lower electronic states (143 atoms): 418 s on one H100.", "DD-r²SCAN relaxation of the perfect supercell, and band edges in the primitive cell, in our DFT code (144 atoms): 17 s on one H200.", "HISS in our DFT code: both charges' relaxations, the points of both curves, and the searches for lower electronic states (143 atoms): 322 s on one H200.", "HISS relaxation of the perfect supercell, and band edges in the primitive cell, in our DFT code (144 atoms): 49 s on one H200.", "r²SCAN in our DFT code: both charges' relaxations, the points of both curves, and the searches for lower electronic states (143 atoms): 1,971 s on 32 vCPUs (Intel Xeon).", "r²SCAN relaxation of the perfect supercell, and band edges in the primitive cell, in our DFT code (144 atoms): 20 s on 32 vCPUs (AMD EPYC)."]}